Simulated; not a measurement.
{"formula": "Ca3Mn2N4", "space_group": "Pnna", "property": "Bader charges", "method": {"name": "r²SCAN, with Bader's analysis of the density", "program": "our DFT code", "known_error": "In our tests on over 100 crystals, our DFT code's and VASP's mean charges of an element differed by 0.01 e in the median, and by about 0.3 e at most, in perchlorates, where our DFT code's match a calculation with all the electrons."}, "notes": ["Sites are numbered by element in the order of the structure's list, and are given only where an element's atoms differ by 0.05 e or more.", "A Bader charge is not an oxidation state: in a salt it's usually smaller, and in an alloy it also counts how the atoms share the space.", "Our own script averages the atoms' charges, and gives any maximum of the density on a bond between two like atoms of a non-metal or metalloid to those atoms.", "The remaining notes are on the crystal's structure and ground state.", "r²SCAN can choose the wrong magnetic order, or give one to a crystal that really has none."], "caution": "The crystal's structure or ground state is in some doubt; see the notes after the results.", "structure": {"cell": {"a": 5.605, "b": 9.701, "c": 9.024}, "sites": [["Ca", "4c", 0.25, 0, 0.0992], ["Ca", "8e", 0.1107, 0.1562, 0.4152], ["Mn", "4c", 0.25, 0, 0.7667], ["Mn", "4d", 0.6363, 0.25, 0.25], ["N", "8e", 0.0018, 0.0816, 0.6627], ["N", "8e", 0.1254, 0.64, 0.6229]], "relaxed_in": "r²SCAN", "starting_structure": "a calculated one from the Materials Project"}, "values": {"mean_charges_e": {"Ca": 1.44, "Mn": 1.17, "N": -1.66}, "charges_of_unlike_sites_e": {"Mn1": 1.31, "Mn2": 1.03}, "mean_basin_volumes_Å3": {"Ca": 12.7, "Mn": 10.7, "N": 15.8}}, "ground_state": {"method": "r²SCAN", "program": "our DFT code", "energy_above_hull_meV_per_atom": 19, "magnetic_order": "antiferromagnetic"}, "notes_on_the_results": {"notes": ["The remaining notes are on the crystal's structure and ground state.", "Without a U, the gap in r²SCAN of a compound with moments on an open d shell can be several times too narrow."]}, "run_times": {"this_property": ["Our DFT code, r²SCAN single point with Bader charges (72 atoms, 90 k-points, spin-polarised): 5.6 min on 16 vCPUs (AMD EPYC)."]}}